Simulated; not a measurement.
{"formula": "Sc3Ir2", "space_group": "P-3m1", "property": "Mössbauer parameters", "of": {"nucleus": "193Ir"}, "method": {"name": "r²SCAN", "program": "dft", "known_error": "These runs use's own PAW data, which differ from the ground state's."}, "notes": ["Spin–orbit coupling is left out, which can move the gradients at and beside Ir. In our tests it moved some heavy elements' by next to nothing, and Bi's in Bi₂Se₃ by over half."], "values": {"sites": {"Ir": {"isomer_shift_mm_per_s": 2.32, "quadrupole_splitting_mm_per_s": -1.48, "Vzz_1e21_V_per_m2": -9.58, "asymmetry": 0, "Vzz_axis": "along c (towards a neighbouring Sc)"}}}, "structure": {"cell": {"a": 4.481, "c": 5.605}, "sites": [["Sc", "1a", 0, 0, 0], ["Sc", "2d", "1/3", "2/3", 0.3404], ["Ir", "2d", "1/3", "2/3", 0.8346]], "relaxed_in": "r²SCAN", "starting_structure": "a calculated one from the Alexandria database"}, "ground_state": {"method": "r²SCAN", "program": "dft", "energy_above_hull_meV_per_atom": 31, "magnetic_order": "none"}, "notes_on_the_results": {"notes": ["The parameters are for atoms at rest. Velocities are for the γ ray of 73 keV. The splitting has the sign of eQVzz, for the ground level's tabulated quadrupole moment Q of +751 mb (Stone, IAEA, INDC(NDS)-0833, 2021).", "By Löwdin's projections in the DFT code, Ir's d orbitals hold 8.23 electrons, and dxy + dx²−y² − (dxz + dyz)/2 − dz² is 0.00, with z along the axis of Vzz. These counts move charge from anions to cations, so they compare only between sites with like neighbours, and to about 0.03 electron. A positive imbalance makes Vzz more positive, but uneven p orbitals, which aren't counted, often outweigh it.", "The isomer shift is against Ir metal, from the density at the nucleus by a straight line that is fitted to the measured shifts of 7 sites. So few sites make the known error itself unsure, and five of them are complex ions, which we calculated in salts of our own choice."]}, "run_times": {"this_property": ["r²SCAN single point with electric field gradients (5 atoms, 3,888 k-points): 78 s on 4 vCPUs (Intel Xeon).", "r²SCAN single point with electric field gradients on a coarser k-mesh as a check (5 atoms, 2,304 k-points): 52 s on 4 vCPUs (Intel Xeon).", "r²SCAN single point (5 atoms, 972 k-points): 13 s on 4 vCPUs (AMD EPYC).", "Together these used 9.5 vCPU-minutes."]}}